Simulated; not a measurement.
{"formula": "Sr2GeSe4", "space_group": "Ama2", "property": "point defect", "of": {"defect": "Al on Ge's site"}, "method": {"name": "HSE06 supercell at one k-point, with the atoms held where r²SCAN+rVV10 left them after a search in PBEsol, and corrected for its size", "program": "VASP 6.6.1, with our DFT code for the band gap and the permittivities, and pydefect 0.10.1 for the correction", "known_error": "Only two deep acceptors' levels were checked, which were 0.06 and 0.13 eV deeper than measured; it binds localised holes less deeply than our study in r²SCAN, by up to 2 eV in the widest gaps."}, "notes": ["Charges from +1 to −1 were calculated, in a supercell of 56 atoms whose images lie 12.7 Å apart. There, at one mean-value k-point, away from Γ, VASP relaxed nine defect structures with PBEsol, and then, with r²SCAN+rVV10, the best at each charge that the defect held. A relaxation stops, often at its first step in the second functional, once it is predicted to gain under 4 meV more in the first or 8 meV in the second, and that gain is counted. One that runs out of steps may have up to 50 meV left. The size correction (after Kumagai and Oba) uses a static permittivity of 10.8 to 11.2 by axis.", "This Al has no valence electron left to give once the defect's charge is −1, so at +1 the further holes are on the host's atoms. Only the nearest neighbours are listed, so longer bonds may be left out.", "The remaining notes are on the crystal's structure and ground state.", "The gap in r²SCAN+rVV10 is typically 20 to 30% too narrow, by our tests."], "caution": "Some of these results are doubtful; see the notes after them.", "values": {"host_band_gap_eV": 2.7, "stable_charges": [1, -1], "further_charges_may_be_stable": true, "transition_levels": [{"charges": "+1/-1", "above_valence_band_eV": 0.49, "below_conduction_band_eV": 2.21}]}, "structure": {"cell": {"a": 10.277, "b": 10.537, "c": 7.426}, "sites": [["Sr", "4a", 0, 0, 0], ["Sr", "4b", 0.25, 0.1921, 0.4456], ["Ge", "4b", 0.25, 0.2749, 0.9635], ["Se", "4b", 0.25, 0.0763, 0.8119], ["Se", "4b", 0.25, 0.4312, 0.7342], ["Se", "8c", 0.0605, 0.2828, 0.1435]], "relaxed_in": "r²SCAN+rVV10", "starting_structure": "a measured one from the Crystallography Open Database"}, "ground_state": {"method": "r²SCAN+rVV10", "program": "our DFT code", "energy_above_hull_meV_per_atom": 0, "magnetic_order": "none"}, "notes_on_the_results": {"notes": ["VASP then ran HSE06 on three of the defect's structures and on the perfect cell, with the atoms held. Those are the states that were stable in r²SCAN or might become so, and the hybrid hasn't tested any other charge. The valence-band top is the perfect cell's highest level, moved by r²SCAN's step from its k-point to the true top, and the gap of 2.7 eV is HSE06's by our DFT code.", "As the Fermi level rises through the gap, the defect's charge goes from +1 to −1. (+1/−1) lies 0.49 eV above the valence-band top and 2.21 eV below the conduction-band bottom. It takes more than one electron at once, but there the charge 0 lies 0.09 eV higher, so near that a negative U isn't shown.", "Counting from the valence-band top, the study from r²SCAN+rVV10's energies, in the same gap, has (+1/0) unsettled at 0.06 eV; (0/−1) at 0.68 eV. That study's energy at a charge of 0 isn't plain r²SCAN's, whose self-interaction tends to spread a carrier. The trapped hole's energy is taken from its orbital, as calculated in the same structure without that carrier.", "At a charge of −1, it has 4 Se at 2.37 to 2.40 Å, where Ge had 4 Se at 2.37 Å. At a charge of +1, it has 4 Se at 2.29 to 2.41 Å, where Ge had 4 Se at 2.37 Å, and lies 0.4 Å off the site, and 2 Se atoms have moved 0.8 Å off their sites, and two Se have formed a bond of 2.50 Å.", "With self-interaction taken out, the study in r²SCAN traps a hole 0.68 eV from the valence-band top, at a charge of 0. Methods can differ by half an eV or more on such a carrier, even on one structure.", "HSE06 often makes so wide a gap too narrow, by a few tenths of an eV or, in the widest, by over 2 eV, so levels may lie further from one edge or both than is given, and one just inside the true gap may be missed."]}, "run_times": {"this_property": ["Our DFT code, r²SCAN single point, 2 runs (14 atoms): 21 s (32 k-points) and 46 s (96 k-points) on 4 vCPUs (Intel Xeon Platinum 8488C).", "Our DFT code, r²SCAN single point with band energies (14 atoms, 32 k-points, bands at 54 k-points): 19 s on 16 vCPUs (AMD EPYC).", "Our DFT code, r²SCAN single point with band energies, 2 runs (14 atoms): 19 s (32 k-points, bands at 8 k-points) and 31 s (63 k-points, bands at 4 k-points) on 4 vCPUs (AMD EPYC).", "Our DFT code, HSE06 single point with band energies (14 atoms, 32 k-points, bands at 1 k-point): 2.8 min on 16 vCPUs (AMD EPYC).", "Our DFT code, r²SCAN DFPT Γ-point phonons, permittivity and Born charges with their ground state (14 atoms, 48 k-points, further k-points of its own for the field's response): 1.7 min on 16 vCPUs (AMD EPYC).", "pydefect, finite-size charge corrections, 17 runs: 2 s each on 4 vCPUs, summing to 34 s.", "Its runs, timed or not, include those on the perfect crystal, and the semilocal search for the defect's structures."]}}